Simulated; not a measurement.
{"formula": "Ba2Mn2OSe2F2", "space_group": "I4/mmm", "property": "magnetic ground state among collinear orders", "method": {"name": "r²SCAN", "program": "dft", "known_error": "On insulators without a U in our tests, it told rightly whether a magnet has a net moment or is an antiferromagnet in 124 of 135, missed measured ordered moments by 0.4 μB on average, and gave an order to 9 of 22 that really have none."}, "notes": ["The moments are spins alone, and a site's is that within a sphere whose radius is about 0.4 of its atom's shortest bond."], "caution": "Some of these results are doubtful; see the notes after them.", "values": {"magnetic_order": "antiferromagnetic", "kind_of_order_is_decided_in_this_method": true, "net_moment_μB_per_formula_unit": 0.0, "site_moments_μB": {"Mn": [4.02, -4.02]}, "list_of_orders": [{"order": "the ground state's order (spins opposed in all of the Mn–Mn pairs at 3.03 Å, none at 4.28 Å and none at 9.83 Å)", "energy_meV_per_magnetic_atom": -111}, {"order": "spins opposed in all of the Mn–Mn pairs at 3.03 Å, none at 4.28 Å and all at 9.83 Å", "energy_meV_per_magnetic_atom": -111}, {"order": "spins opposed in half of the Mn–Mn pairs at 3.03 Å, all at 4.28 Å and none at 9.83 Å", "energy_meV_per_magnetic_atom": -86}, {"order": "spins opposed in half of the Mn–Mn pairs at 3.03 Å, all at 4.28 Å and all at 9.83 Å", "energy_meV_per_magnetic_atom": -86}, {"order": "parallel spins", "energy_meV_per_magnetic_atom": 0}]}, "structure": {"cell": {"a": 4.239, "c": 19.89}, "sites": [["Ba", "4e", 0, 0, 0.1715], ["Mn", "4c", 0, 0.5, 0], ["O", "2a", 0, 0, 0], ["Se", "4e", 0, 0, 0.4073], ["F", "4d", 0, 0.5, 0.25]], "relaxed_in": "r²SCAN", "starting_structure": "a calculated one from the Materials Project"}, "ground_state": {"method": "r²SCAN", "program": "dft", "energy_above_hull_meV_per_atom": 0}, "notes_on_the_results": {"notes": ["By their coarse meshes of k-points, the list's energies can be several meV off.", "Spins are opposed in all of the Mn–Mn pairs at 3.00 Å and in none at 4.24 Å. The spins form alternating (100) layers, 2.1 Å apart. The pairs that O bridges at over 140° are Mn–O–Mn at 4.24 Å (180°), all parallel.", "This is the lowest state found from nine collinear starts. The list's distances and energies, per Mn, are from rougher runs with fewer k-points, on the structure relaxed from parallel spins. With the two compared states relaxed and with the full k-points, this state lies 118 meV per Mn below parallel spins. The list leaves out further states, from −76 up.", "Without a U, the gap in r²SCAN of a compound with moments on an open d shell can be several times too narrow."]}}